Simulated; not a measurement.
{"formula": "Ca2Pd15Ag2", "space_group": "R-3m", "property": "orbital make-up of the electronic states", "method": {"name": "r²SCAN, with Löwdin's projections of the states", "program": "our DFT code", "known_error": "In our tests on 61 crystals, our DFT code and VASP agreed within 0.05 eV on a centre and 1 point on a share nine times in ten, but another choice of orbitals often changes a share by 10 to 60% of itself, and typically moves a centre by 0.1 eV, or by 0.3 for an early metal's d and 0.7 for a metal's p."}, "notes": ["Our DFT code projects the states on free atoms' orbitals, made orthogonal by Löwdin's method, and our own script averages over energy, so counts and shares are approximate.", "A shell's centre is the mean energy of the middle 80% of its filled states, over all its element's atoms, and its marks are the means around their 10% and 90% points. Its count includes its share of the bonds, so a formally empty shell has one too.", "Energies are from the Fermi level, and states are counted down to −12 eV. A shell may have gaps between its marks, so its centre is a mean and needn't be a level. Weight in a distant band can pull a mark far out, and the centre too.", "Densities of states are of both spins, and are converged to about 5%, except beside narrow peaks and in dips. Those at the Fermi level are averaged over about 0.1 eV, so beside a steep edge they take in its tail.", "The rest of the states lies in shells that aren't named, such as most elements' outer s, or in no orbital, as between the atoms. Most metals' empty p shells aren't projected on, so their neighbours' counts and shares take in part of that weight.", "The empty d shell of Ca is projected on for the shares, and not for the counts.", "The d shell of Ca is wide enough to take in part of the neighbours' states, so its weight at the Fermi level can be too high."], "structure": {"cell": {"a": 9.136, "c": 13.457}, "sites": [["Ca", "6c", 0, 0, 0.3436], ["Pd", "9d", 0.5, 0, 0.5], ["Pd", "18f", 0.3073, 0, 0], ["Pd", "18h", 0.1645, 0.8355, 0.4896], ["Ag", "6c", 0, 0, 0.0997]], "relaxed_in": "r²SCAN", "starting_structure": "a calculated one from the Alexandria database"}, "values": {"filled_shells": {"Pd 4d": {"electrons_per_atom": 9.4, "centre_eV": -2.49, "lower_mark_eV": -4.5, "upper_mark_eV": -0.7}, "Ag 4d": {"electrons_per_atom": 9.9, "centre_eV": -4.24, "lower_mark_eV": -5.1, "upper_mark_eV": -2.2}}, "states_at_the_fermi_level_per_eV_per_atom": 1.0, "mean_states_per_eV_per_atom_in_ranges_from_the_fermi_level": {"−1.5 to 0 eV": 1.62, "−0.3 to 0 eV": 0.93, "0 to 0.3 eV": 0.82, "0 to 1.5 eV": 0.37}, "shares_at_the_fermi_level_percent": {"Pd 4d": 88, "Ca 3d": 1, "Ag 4d": 1, "the rest": 10}, "states_at_the_fermi_level_per_eV_per_atom_of_its_element": {"Ca 3d": 0.12, "Pd 4d": 1.12, "Ag 4d": 0.061}}, "ground_state": {"method": "r²SCAN", "program": "our DFT code", "energy_above_hull_meV_per_atom": 23, "magnetic_order": "none"}, "notes_on_the_results": {"notes": ["Within 1.5 eV of the Fermi level the density of states, per eV and atom and averaged over about 0.1 eV, is highest (2.29) at −1.10 eV. Within 1.5 eV of the Fermi level it is lowest (0.22) at +1.15 eV."]}, "run_times": {"this_property": ["Our DFT code, r²SCAN single point with density of states, 2 runs (19 atoms, 5×5×5 k-mesh, 10×10×10 k-mesh for the density of states): 68 to 90 s each on 16 vCPUs (Intel Xeon).", "Of these, the runs added for the analysis of the shells (methods run: r²SCAN) used 18 vCPU-minutes.", "Of these, the runs added for the analysis of the Fermi level (methods run: r²SCAN) used 24 vCPU-minutes.", "A calculation may also rest on runs that weren't added for it."]}}